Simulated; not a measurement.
{"formula": "TlEuS2", "space_group": "R-3m", "property": "orbital make-up of the electronic states", "method": {"name": "r²SCAN+rVV10, with Löwdin's projections of the states", "program": "our DFT code", "known_error": "In our tests on 61 crystals, our DFT code and VASP agreed within 0.05 eV on a centre and 1 point on a share nine times in ten, but another choice of orbitals often changes a share by 10 to 60% of itself, and typically moves a centre by 0.1 eV, or by 0.3 for an early metal's d and 0.7 for a metal's p."}, "notes": ["Our DFT code projects the states on free atoms' orbitals, made orthogonal by Löwdin's method, and our own script averages over energy, so counts and shares are approximate.", "A shell's centre is the mean energy of the middle 80% of its filled states, over all its element's atoms, and its marks are the means around their 10% and 90% points. Its count includes its share of the bonds, so a formally empty shell has one too.", "Energies are from the Fermi level, and states are counted down to −12 eV, or −17 for Tl 6s, Tl 6p, Eu 5d and S 3p. A shell may have gaps between its marks, so its centre is a mean and needn't be a level. Weight in a distant band can pull a mark far out, and the centre too.", "Densities of states are of both spins, and are converged to about 5%, except beside narrow peaks and in dips. Those at the Fermi level are averaged over about 0.1 eV, so beside a steep edge they take in its tail.", "The rest of the states lies in shells that aren't named, such as most elements' outer s, or in no orbital, as between the atoms. Most metals' empty p shells aren't projected on, so their neighbours' counts and shares take in part of that weight.", "The d shell of Eu is wide enough to take in part of the neighbours' states, so its weight in the filled states and at the Fermi level can be too high.", "These states are calculated without spin–orbit coupling, which would split Eu 4f and Tl 6p.", "The remaining notes are on the crystal's structure and ground state.", "r²SCAN can make the volume of a compound of divalent Eu 5% too small. It also binds trivalent Eu too weakly, by about 0.6 eV for each Eu atom beyond its usual error, in our test against measurement."], "caution": "The crystal's structure or ground state is in some doubt; see the notes after the results.", "values": {"filled_shells": {"Tl 6s": {"electrons_per_atom": 1.8, "centre_eV": -3.88, "lower_mark_eV": -5.4, "upper_mark_eV": -0.5}, "Tl 6p": {"electrons_per_atom": 0.9, "centre_eV": null, "lower_mark_eV": null, "upper_mark_eV": -1.5}, "Eu 5d": {"electrons_per_atom": 1.7, "centre_eV": null, "lower_mark_eV": null, "upper_mark_eV": -0.9}, "Eu 4f": {"electrons_per_atom": 6.5, "centre_eV": -0.8, "lower_mark_eV": -1.4, "upper_mark_eV": -0.4}, "S 3p": {"electrons_per_atom": 4.6, "centre_eV": -1.89, "lower_mark_eV": -3.5, "upper_mark_eV": -0.7}}, "states_at_the_fermi_level_per_eV_per_atom": 0.65, "mean_states_per_eV_per_atom_in_ranges_from_the_fermi_level": {"−1.5 to 0 eV": 1.65, "−0.3 to 0 eV": 0.63, "0 to 0.3 eV": 0.62, "0 to 1.5 eV": 0.17}, "shares_at_the_fermi_level_percent": {"Eu 4f": 61, "S 3p": 28, "Tl 6s": 5, "Eu 5d": 3, "Tl 6p": 1, "the rest": 1}, "states_at_the_fermi_level_per_eV_per_atom_of_its_element": {"Tl 6s": 0.14, "Tl 6p": 0.031, "Eu 5d": 0.07, "Eu 4f": 1.6, "S 3p": 0.37}}, "structure": {"cell": {"a": 4.145, "c": 21.399}, "sites": [["Tl", "3a", 0, 0, 0], ["Eu", "3b", 0, 0, 0.5], ["S", "6c", 0, 0, 0.2362]], "relaxed_in": "r²SCAN+rVV10", "starting_structure": "a calculated one from the Materials Project"}, "ground_state": {"method": "r²SCAN+rVV10", "program": "our DFT code", "energy_above_hull_meV_per_atom": 34, "magnetic_order": "antiferromagnetic"}, "notes_on_the_results": {"notes": ["Part of Tl 6p lies far down, among the s bands, which pull its lower mark down to −11.7 eV, and can pull its centre too, which comes out at −3.95 eV, so neither is given as a value.", "Part of Eu 5d lies far down, among the s bands, which pull its lower mark down to −11.8 eV, and can pull its centre too, which comes out at −3.88 eV, so neither is given as a value.", "Within 1.5 eV of the Fermi level the density of states, per eV and atom and averaged over about 0.1 eV, is highest (3.25) at −0.70 eV. It stays above half of that from −1.23 to −0.43 eV. Within 1.5 eV of the Fermi level it is lowest (0.000) at the upper end of that range.", "The remaining notes are on the crystal's structure and ground state.", "Its Eu has a moment of about 6 μB, which marks it as trivalent, or nearly so. The real trivalent ion has no moment in its ground state, since its orbital moment, which is left out here, cancels its spin. r²SCAN+rVV10 also puts its one empty majority-spin 4f level at or just above the Fermi level, which closes any real gap or makes it far too narrow.", "r²SCAN puts europium's filled 4f states too high, which often closes a gap. In that functional the crystal's electrons nearly fill whole bands, so the real one may well be a semiconductor.", "r²SCAN+rVV10 can choose the wrong magnetic order in a metal."]}, "run_times": {"this_property": ["Our DFT code, r²SCAN+rVV10 single point with density of states (8 atoms, 10×10×10 k-mesh, 18×18×18 k-mesh for the density of states, spin-polarised): 75 s on 16 vCPUs (AMD EPYC)."]}}